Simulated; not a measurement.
{"formula": "K2Pb2O3", "space_group": "I2_13", "property": "Seebeck coefficient against doping and temperature", "of": {"carriers": "electrons"}, "method": {"name": "Boltzmann equation at a constant relaxation time, on r²SCAN's bands with spin–orbit coupling", "program": "The DFT code and BoltzTraP2 26.3.1", "known_error": "In our only tests with gaps over 1 eV in r²SCAN, on three oxides and TiCoSb, whose gaps reach 2.2 eV, it fell short of all 14 measured coefficients, typically by a third."}, "notes": ["BoltzTraP2 interpolated the bands from 78 k-points that symmetry leaves distinct, and misses further points near the edges by about 1 meV.", "Each mass is that of one parabolic band with as many electrons and the same conductivity or Seebeck coefficient.", "While one sign of carrier conducts, the coefficient depends on how the relaxation time changes with energy, and not on its length. The second set of values has scattering in proportion to the density of states, which in doped crystals missed measurements by more, nearly always falling short, and sometimes had the wrong sign.", "Doping only moves the Fermi level in the static crystal's bands, which is crude at 10²¹ per cm³. Phonon drag and polarons are left out, and whether the crystal can be so doped or so heated isn't calculated.", "The remaining notes are on the crystal's structure and ground state.", "The gap in r²SCAN is typically 20 to 30% too narrow, by our tests.", "With spin–orbit coupling a gap in r²SCAN is usually too narrow, so it needn't be nearer the real one than the gap without."], "caution": "The crystal's structure or ground state is in some doubt; see the notes after the results.", "structure": {"cell": {"a": 8.45}, "sites": [["K", "8a", 0.0239, 0.0239, 0.0239], ["Pb", "8a", 0.2567, 0.2567, 0.2567], ["O", "12b", 0.2858, 0, 0.25]], "relaxed_in": "r²SCAN", "starting_structure": "a measured one from the Crystallography Open Database"}, "values": {"net_doping_per_cm3": [1e+18, 1e+19, 1e+20, 1e+21], "seebeck_coefficient_microvolt_per_K": {"300 K": [-420, -225, -80, -25], "600 K": [-515, -319, -148, -50], "900 K": [-580, -383, -201, -76]}, "seebeck_coefficient_with_scattering_by_density_of_states_microvolt_per_K": {"300 K": [-388, -189, -36, 4], "600 K": [-454, -256, -82, 2], "900 K": [-502, -306, -123, -9]}, "conductivity_over_relaxation_time_1e18_per_ohm_m_s": {"300 K": [0.041, 0.42, 4.5, 35], "600 K": [0.043, 0.43, 4.3, 34], "900 K": [0.042, 0.42, 4.1, 32]}, "undoped_seebeck_coefficient_microvolt_per_K": {"900 K": 173}, "undoped_seebeck_coefficient_with_scattering_by_density_of_states_microvolt_per_K": {"900 K": 440}, "undoped_conductivity_over_relaxation_time_1e18_per_ohm_m_s": {"900 K": 0.00058}, "undoped_carriers_of_each_sign_per_cm3": {"900 K": 5400000000000000.0}, "fermi_level_above_the_conduction_band_bottom_eV": {"300 K": [-0.07, 0.0, 0.13, 0.46], "600 K": [-0.18, -0.06, 0.11, 0.45], "900 K": [-0.32, -0.14, 0.07, 0.43]}, "conductivity_mass_in_electron_masses": {"300 K": [0.68, 0.67, 0.63, 0.8], "600 K": [0.65, 0.65, 0.65, 0.84], "900 K": [0.67, 0.67, 0.68, 0.89]}, "seebeck_mass_in_electron_masses": {"300 K": [0.57, 0.55, 0.6, 0.83], "600 K": [0.59, 0.59, 0.65, 0.84], "900 K": [0.65, 0.65, 0.7, 0.87]}, "highest_power_factor_over_relaxation_time_1e10_W_per_m_K2_s": {"300 K": 3.1, "600 K": 11, "900 K": 21}, "doping_at_that_power_factor_per_cm3": {"300 K": 3e+20, "600 K": 3e+20, "900 K": 4e+20}, "seebeck_coefficient_at_that_power_factor_microvolt_per_K": {"300 K": -50, "600 K": -92, "900 K": -118}, "with_a_coefficient_of_at_least_100_microvolt_per_K": {"highest_power_factor_over_relaxation_time_1e10_W_per_m_K2_s": {"300 K": 2.7, "600 K": 11}, "doping_at_that_power_factor_per_cm3": {"300 K": 6e+19, "600 K": 3e+20}, "seebeck_coefficient_at_that_power_factor_microvolt_per_K": {"300 K": -100, "600 K": -100}}, "gap_of_these_bands_eV": 1.39}, "ground_state": {"method": "r²SCAN", "program": "dft", "energy_above_hull_meV_per_atom": 0, "magnetic_order": "none"}, "notes_on_the_results": {"notes": ["The bands have a gap of 1.39 eV, against a gap of 1.99 eV without spin–orbit coupling.", "Within 0.3 eV of their bottom, the conduction bands have minima at a point near k = (0.97, 0.03, 0.03) (one valley, in one spin–orbit branch). Here k is in the reciprocal axes of the conventional cell. Valleys with a barrier of under 15 meV between them count as one. Where the coupling parts the spins, a valley that is named for a point may lie beside it.", "The undoped values hang on the gap, and the coefficient above all on the assumption that electrons and holes have the same relaxation time. At 900 K they hold only for a perfect crystal, since a real one's defects can outnumber so few carriers. At 300 and 600 K the gap is too wide for the sums to give them.", "The highest power factor is sought among the dopings of 10¹⁷ to 10²¹ per cm³ that give the coefficient the carriers' own sign, and leave the Fermi level within 0.5 eV of the gap. At 300 and 600 K its coefficient is under 100 μV/K in size, so the carriers' own conduction of heat would leave a poor thermoelectric.", "The remaining notes are on the crystal's structure and ground state.", "Learned potentials relaxed some other structures of this formula and put them higher, and DFT didn't calculate them, so one may still be lower."]}, "run_times": {"this_property": ["r²SCAN+SOC single point with band energies, 3 runs (14 atoms, 32 k-points): from 20 s (bands at 31 k-points) to 57 s (bands at 54 k-points) on 16 vCPUs (Intel Xeon), summing to 1.7 min.", "r²SCAN+SOC single point with band energies (14 atoms, 32 k-points, bands at 2 k-points): 29 s on 4 vCPUs (Intel Xeon).", "BoltzTraP2, band interpolation and Boltzmann transport (14 atoms, 12 bands, 78 irreducible k-points): 4 s on 4 vCPUs (AMD EPYC).", "BoltzTraP2, band interpolation and search for valleys (14 atoms, 12 bands, 78 irreducible k-points): 4 s on 4 vCPUs (AMD EPYC).", "Together these used 30 vCPU-minutes."]}}